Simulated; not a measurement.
{"formula": "SrZn2O3", "space_group": "Immm", "property": "band gap's change with temperature", "method": {"name": "the non-adiabatic theory of Allen, Heine and Cardona, with r²SCAN's electrons and harmonic phonons from displaced atoms in a supercell, and a learned potential's thermal expansion", "program": "VASP 6.6.1, with our DFT code for the Born charges, the electronic permittivity and the expansion's effect on the gap; UPET 0.3.1 for the learned potentials; phonopy 4.13.0 to test the phonons; and our own scripts for the force constants, the longest polar waves, Fröhlich's estimate and the expansion", "known_error": "In our tests on tetrahedral group IV, III–V and II–VI semiconductors, 12 slopes near 300 K were typically 12% off measurement, mostly too gentle, and 15 zero-point shifts 40% off (most against the values in Miglio et al., arXiv:2011.12765), mostly too large in size, but other crystals may err far more: in LiH the method missed nearly all of the gap's measured fall from 0 to 300 K."}, "notes": ["Each shift, and each change of the cell, is from the static crystal, whose atoms are at rest. A band edge's shift is positive upward in energy. The edges' wave vectors are the ground state's, and a real or warm crystal may order its valleys otherwise. Excitons, spin–orbit coupling and the phonons' anharmonicity are left out.", "The thermal expansion is by the quasi-harmonic approximation to first order, in the learned potential PET-OMAD, on a structure that the potential relaxed and DFT didn't. Its strains are put on the cell that is given, and DFT gives their effect on the gap.", "Such potentials' expansions are typically 10 to 20% off measurement, and sometimes far more, and they often err on which axis expands more.", "The phonons were calculated in one supercell, of 96 atoms and with one wave vector for its electrons, and interpolated to a mesh of 24×24×24, with a correction for longer polar waves.", "A broadening of the levels by 20 meV leaves the polar phonons' part of the slope unsure by about 20%, and usually too steep.", "Fröhlich's binding, αħω, is what the field of the polar phonons alone would give a carrier at its band edge, and is only for comparison. Its mass is the square of the mean of √m over directions and over the edge's bands, a polar phonon's energy from the edge.", "A band edge's k is in the reciprocal vectors of the cell that is given.", "The gap at 300 K is the ground state's gap plus the shift, so it has that gap's error.", "The remaining notes are on the crystal's structure and ground state.", "The gap of an oxide of Zn, Cd, In or tetravalent Sn in r²SCAN is often half the real one."], "values": {"slope_at_300_K_meV_per_K": -0.42, "zero_point_shift_meV": -350, "shift_at_300_K_meV": -404, "change_from_0_to_300_K_meV": -54, "band_gap_at_300_K_in_r²SCAN_eV": 1.47, "by_vibrations_at_a_fixed_lattice": {"slope_at_300_K_meV_per_K": -0.43, "zero_point_shift_meV": -331, "shift_at_300_K_meV": -392}, "by_thermal_expansion": {"slope_at_300_K_meV_per_K": 0.01, "zero_point_shift_meV": -20, "shift_at_300_K_meV": -11}, "valence_edge_at_a_fixed_lattice": {"at": "the zone-boundary point k = (0.5, 0.5, 0)", "slope_at_300_K_meV_per_K": 0.19, "zero_point_shift_meV": 203, "shift_at_300_K_meV": 226}, "conduction_edge_at_a_fixed_lattice": {"at": "Γ", "slope_at_300_K_meV_per_K": -0.24, "zero_point_shift_meV": -128, "shift_at_300_K_meV": -166}, "frohlich_coupling": {"hole": 4.0, "electron": 1.7}, "frohlich_binding_meV": {"hole": 220, "electron": 94}, "frohlich_mass_m_e": {"hole": 1.7, "electron": 0.3}, "mean_electronic_permittivity": 4.1, "mean_static_permittivity": 21.8, "mean_polar_phonon_meV": 55, "mean_phonon_meV": 33, "rms_displacement_along_one_axis_pm": {"O": {"0 K": 5.9, "300 K": 8.9}, "Zn": {"0 K": 4.0, "300 K": 7.5}, "Sr": {"0 K": 4.2, "300 K": 8.8}}, "volume_change_in_a_learned_potential_percent": {"0 K": 0.79, "300 K": 1.57}, "axes_change_at_300_K_in_a_learned_potential_percent": {"a": 0.46, "b": 0.93, "c": 0.17}}, "structure": {"cell": {"a": 3.322, "b": 4.261, "c": 10.433}, "sites": [["Sr", "2a", 0, 0, 0], ["Zn", "4i", 0, 0, 0.3119], ["O", "2c", 0.5, 0.5, 0], ["O", "4j", 0.5, 0, 0.1986]], "relaxed_in": "r²SCAN", "starting_structure": "a calculated one from the Open Quantum Materials Database"}, "ground_state": {"method": "r²SCAN", "program": "our DFT code", "energy_above_hull_meV_per_atom": 33, "band_gap_eV": 1.87, "magnetic_order": "none"}, "notes_on_the_results": {"notes": ["A second learned potential, PET-MAD, gives its own expansion, likewise of a structure that it relaxed, which moves the gap by −14 meV at 0 K and 0 meV at 300 K, with a slope of +0.038 meV/K.", "Halving that mesh moves the shifts at 0 and 300 K by 19 and 17 meV, and the slope by 0.00 meV/K.", "In VASP's runs for the vibrations, the gap between the wave vectors of the ground state's edges is 1.86 eV before any shift."]}, "run_times": {"this_property": ["Our DFT code, r²SCAN single point, 8 runs (6 atoms): from 6 s (200 k-points) to 10 s (540 k-points) on 4 vCPUs (AMD EPYC), summing to 70 s.", "Our DFT code, r²SCAN DFPT permittivity and Born charges with their ground state (6 atoms, 200 k-points, further k-points of its own for the field's response): 25 s on 4 vCPUs (Intel Xeon Platinum 8259CL).", "The learned potential PET-OMAD, relaxation, and quasi-harmonic phonons in supercells (6-atom unit cell): 3.2 min on 4 vCPUs (AMD EPYC).", "Our DFT code, r²SCAN single point with band energies, 7 runs (6 atoms, 144 k-points, bands at 63 k-points): 6 to 8 s each on 4 vCPUs (AMD EPYC), summing to 49 s.", "The learned potential PET-MAD, relaxation, and quasi-harmonic phonons in supercells (6-atom unit cell): 2.5 min on 4 vCPUs (AMD EPYC)."]}}